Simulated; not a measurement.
{"formula": "Hf3NiCu2", "space_group": "Cmmm", "property": "magnetic ground state among collinear orders", "method": {"name": "r²SCAN", "program": "dft", "known_error": "On metals with no moment on V to Ni or in an f shell in our tests, it told rightly whether a magnet has a net moment or is an antiferromagnet in 4 of 7, gave moments to 7 of 18 that have no magnetic order, and made weak magnets' moments several times too large. Its competing phases and elements may have used any of our builds. Put on one zero, their energies agreed within 0.13 meV per atom in nine of ten, but about one magnetic run in fifty ended in another state."}, "notes": ["The moments are spins alone, and a site's is that within a sphere whose radius is about 0.4 of its atom's shortest bond.", "A label such as Hf1 counts that element's sites, in the structure's order.", "The values with spin–orbit coupling rest on a further run, with no atom moved and the spins started along c. All the others leave it out.", "The polarisation is averaged over about 0.1 eV."], "caution": "Some of these results are doubtful; see the notes after them.", "structure": {"cell": {"a": 4.544, "b": 13.638, "c": 3.17}, "sites": [["Hf", "2a", 0, 0, 0], ["Hf", "4i", 0, 0.3387, 0], ["Ni", "2c", 0.5, 0, 0.5], ["Cu", "4j", 0, 0.1756, 0.5]], "relaxed_in": "r²SCAN", "starting_structure": "a calculated one from the Alexandria database"}, "values": {"magnetic_order": "ferromagnetic", "kind_of_order_is_decided_in_this_method": false, "net_moment_μB_per_formula_unit": 0.72, "magnetisation_T": 0.085, "site_moments_μB": {"Hf1": 0.14, "Hf2": 0.1, "Cu": 0.04}, "spin_polarisation_at_fermi_level_percent": 12, "with_spin_orbit": {"sizes_of_spin_moments_μB": {"Hf": 0.15}, "net_spin_moment_μB_per_formula_unit": 0.95}, "without_it_on_the_same_k_points": {"sizes_of_spin_moments_μB": {"Hf": 0.15}, "net_spin_moment_μB_per_formula_unit": 0.95}, "list_of_orders": [{"order": "parallel spins", "energy_meV_per_magnetic_atom": 0}, {"order": "no moments", "energy_meV_per_magnetic_atom": 0.6}]}, "ground_state": {"method": "r²SCAN", "program": "dft", "energy_above_hull_meV_per_atom": 98}, "notes_on_the_results": {"notes": ["By their coarse meshes of k-points, the list's energies can be several meV off.", "The magnetic order is undecided, since the lowest states are too close to rank with confidence. One of them has no moments, and the values are for another. DFT often gives a metal weak moments that the real one lacks, so this one's may not be real.", "No state is clearly lower than this one, of those found from eight collinear starts. The list's distances and energies, per Hf, are from rougher runs with fewer k-points, on the structure relaxed from parallel spins. With the two compared states relaxed and with the full k-points, the best other state lies 0.4 meV per Hf higher. One rougher run, whose opposed spins are slight within the atomic spheres, ended 0.1 meV per Hf below parallel spins, and isn't counted among the other states."]}}